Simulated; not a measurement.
{"formula": "CaYTi2O6", "space_group": "Pc", "property": "orbital make-up of the electronic states", "method": {"name": "r²SCAN+U (U = 1.4 eV on Ti), with Löwdin's projections of the states", "program": "our DFT code", "known_error": "In our tests on eleven compounds of Cr to Ni, VASP's U, which acts on other orbitals than our DFT code's, gave the d states 1 to 9 points more of the valence edge, in one made the lowest empty state another band's, and moved the d states' centre up by up to 0.4 eV and the anion's p down by up to 0.6 in the five where those were compared, while another choice of orbitals often changes a share by 10 to 60% of itself."}, "notes": ["Our DFT code projects the states on free atoms' orbitals, made orthogonal by Löwdin's method, and our own script averages over energy, so counts and shares are approximate.", "A shell's centre is the mean energy of the middle 80% of its filled states, over all its element's atoms, and its marks are the means around their 10% and 90% points. Its count includes its share of the bonds, so a formally empty shell has one too.", "What a shell has below the lowest energy that is counted, as in the 2s bands of N, O and F, is left out, so its count can be short.", "Energies are from the valence-band top, and states are counted down to −12 eV. A shell may have gaps between its marks, so its centre is a mean and needn't be a level. Weight in a distant band can pull a mark far out, and the centre too.", "The U lowers the filled states of the shell that it acts on and raises the empty ones, so these figures depend on its size.", "The shares of the highest filled and the lowest empty state are means over any states that are degenerate with them. Those within 0.3 eV can differ, since a flatter band nearby can outweigh that state.", "The rest of the states lies in shells that aren't named, such as most elements' outer s, or in no orbital, as between the atoms. Most metals' empty p shells aren't projected on, so their neighbours' counts and shares take in part of that weight.", "The empty d shell of Ca is projected on for the shares, and not for the counts.", "The d shells of Ca and Y are wide enough to take in part of the neighbours' states, so their weight in the filled states can be too high.", "The remaining notes are on the crystal's structure and ground state.", "r²SCAN+U can choose the wrong magnetic order, or give one to a crystal that really has none.", "A U can give moments to a compound with one d electron that really has none, as it does the metal SrVO₃, and VO₂, whose ions really pair.", "With a U, an order of the d orbitals can distort a crystal far more than it really does."], "caution": "The crystal's structure or ground state is in some doubt; see the notes after the results.", "values": {"filled_shells": {"Y 4d": {"electrons_per_atom": 1.2, "centre_eV": -5.59, "lower_mark_eV": -6.9, "upper_mark_eV": -3.9}, "Ti 3d": {"electrons_per_atom": 2.0, "centre_eV": -4.93, "lower_mark_eV": -6.8, "upper_mark_eV": -0.2}, "O 2p": {"electrons_per_atom": 5.0, "centre_eV": -5.01, "lower_mark_eV": -6.7, "upper_mark_eV": -3.5}}, "shares_within_0.3_eV_of_the_valence_band_top_percent": {"Ti 3d": 82, "O 2p": 15, "Y 4d": 1, "Ca 3d": 1, "the rest": 1}, "shares_within_0.3_eV_of_the_conduction_band_bottom_percent": {"Ti 3d": 88, "O 2p": 7, "Y 4d": 2, "Ca 3d": 1, "the rest": 1}, "shares_of_the_highest_filled_state_percent": {"Ti 3d": 78, "O 2p": 18, "Y 4d": 2, "Ca 3d": 1, "the rest": 1}, "shares_of_the_lowest_empty_state_percent": {"Ti 3d": 92, "O 2p": 4, "Y 4d": 2, "Ca 3d": 2, "the rest": 1}, "other_spins_edge_below_the_valence_band_top_eV": 3.17, "other_spins_edge_above_the_conduction_band_bottom_eV": 0.25, "top_and_bottom_have_opposite_spins": false}, "structure": {"cell": {"a": 5.351, "b": 5.531, "c": 9.344, "beta": 124.41}, "sites": [["Ca", "2a", 0, 0.1986, 0], ["Y", "2a", 0.4732, 0.3139, 0.4991], ["Ti", "2a", 0.2382, 0.2454, 0.7498], ["Ti", "2a", 0.7368, 0.2457, 0.2486], ["O", "2a", 0.1107, 0.0489, 0.3051], ["O", "2a", 0.3872, 0.4652, 0.1973], ["O", "2a", 0.4917, 0.0532, 0.6948], ["O", "2a", 0.5712, 0.2847, 0.9922], ["O", "2a", 0.8877, 0.2179, 0.506], ["O", "2a", 0.9934, 0.4589, 0.7978]], "relaxed_in": "r²SCAN+U (U = 1.4 eV on Ti)", "starting_structure": "a calculated one from the Materials Project"}, "ground_state": {"method": "r²SCAN+U", "program": "our DFT code", "energy_above_hull_meV_per_atom": 1, "magnetic_order": "ferromagnetic"}, "notes_on_the_results": {"notes": ["The remaining notes are on the crystal's structure and ground state.", "The crystal's relaxation began in space group Pmn2_1 with 20 atoms in the primitive cell, and didn't keep that symmetry.", "The electrons with a U may settle in several states, and this is the lowest that a search found in this cell."]}, "run_times": {"this_property": ["Our DFT code, r²SCAN+U single point with density of states, 2 runs (20 atoms, 144 k-points, 880-point k-mesh for the density of states, spin-polarised): 3.1 to 3.8 min each on 16 vCPUs (AMD EPYC).", "Of these, the runs added for the analysis of the shells (methods run: r²SCAN+U) used 61 vCPU-minutes.", "Of these, the runs added for the analysis of the band edges (methods run: r²SCAN+U) used 50 vCPU-minutes.", "A calculation may also rest on runs that weren't added for it."]}}